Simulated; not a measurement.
{"formula": "Ti2Ni2GaSb", "space_group": "I-42d", "property": "relaxed structure and formation energy", "method": {"name": "r²SCAN", "program": "dft", "known_error": "On alloys and other crystals with few anions or none in our tests, it missed measured formation enthalpies by 0.05 eV per atom and volumes by 1.5% on average. Its competing phases and elements may have used one too. Put on one zero, their energies agreed within 0.13 meV per atom in nine of ten, but about one magnetic run in fifty ended in another state."}, "notes": ["A learned potential took the relaxation's first steps, and DFT finished it. No distortion of lower symmetry was looked for, except any that an order of spins or orbitals brings, so the crystal may be unstable against one.", "The values with spin–orbit coupling rest on a further run, with no atom moved. All the others leave it out.", "The hull is built from a list of measured and predicted phases of these elements, in the same method. Most of those were relaxed by a learned potential and then loosely by DFT, which in a few left the potential's cell as it was.", "In our tests the cohesive energies of 22 transition metals missed by 0.4 eV per atom on average, and a compound carries its elements' errors in proportion.", "Our list of phases has no other structure of this formula, so none was compared.", "In an intermetallic compound, boride, carbide or silicide of a transition metal, the gap in r²SCAN can be too wide as well as too narrow."], "caution": "Some of these results are doubtful; see the notes after them.", "values": {"formation_energy_eV_per_atom": -0.651, "energy_above_hull_meV_per_atom": 0, "cohesive_energy_eV_per_atom": 4.66, "band_gap_eV": 0.63, "gap_is_direct": true, "least_direct_gap_eV": 0.63, "density_g_per_cm3": 6.97, "volume_Å3_per_atom": 16.08, "magnetic_order": "none", "formation_energy_with_spin_orbit_eV_per_atom": -0.65, "band_gap_with_spin_orbit_eV": 0.62, "least_direct_gap_with_spin_orbit_eV": 0.62, "dimensions_of_bonding": 3, "is_polar": false, "nearest_neighbours_Å": {"Ti–Ni": 2.44, "Ni–Ga": 2.49, "Ni–Sb": 2.52}, "neighbours": {"Ti": "4 Ni (2 at 2.44 and 2 at 2.57 Å), 3 Ga (1 at 2.79 and 2 at 2.89 Å) and 3 Sb (2 at 2.89 and 1 at 2.97 Å)", "Ni": "4 Ti (2 at 2.44 and 2 at 2.57 Å), 2 Ga at 2.49 Å and 2 Sb at 2.52 Å", "Ga": "4 Ni at 2.49 Å and 6 Ti (2 at 2.79 and 4 at 2.89 Å)", "Sb": "4 Ni at 2.52 Å and 6 Ti (4 at 2.89 and 2 at 2.97 Å)"}, "shortest_distances_of_other_pairs_Å": {"Ti–Ti": 3.96}, "lowest_mixture_of_other_formulas": [{"formula": "Ti3Ni4Sb4", "space_group": "I-42m", "share_of_atoms": 0.367, "formation_energy_eV_per_atom": -0.629, "structure_is_from": "OQMD"}, {"formula": "TiNiGa", "space_group": "P-62m", "share_of_atoms": 0.3, "formation_energy_eV_per_atom": -0.58, "structure_is_from": "the Materials Project"}, {"formula": "Ni2TiGa", "space_group": "Fm-3m", "share_of_atoms": 0.2, "formation_energy_eV_per_atom": -0.555, "structure_is_from": "the Materials Project"}, {"formula": "Ti5GaSb2", "space_group": "I4/mcm", "share_of_atoms": 0.133, "formation_energy_eV_per_atom": -0.617, "structure_is_from": "OQMD"}], "energy_above_that_mixture_meV_per_atom": -53}, "structure": {"cell": {"a": 5.783, "c": 11.537}, "sites": [["Ti", "8c", 0, 0, 0.2422], ["Ni", "8d", 0.2453, 0.25, 0.125], ["Ga", "4a", 0, 0, 0], ["Sb", "4b", 0, 0, 0.5]], "relaxed_in": "r²SCAN", "before_relaxation": {"source": "a calculated one from the Open Quantum Materials Database", "space_group": "I-42d", "cell": {"a": 5.816, "c": 11.606}, "sites": [["Ti", "8c", 0, 0, 0.2423], ["Ni", "8d", 0.2447, 0.25, 0.125], ["Ga", "4a", 0, 0, 0], ["Sb", "4b", 0, 0, 0.5]]}}, "notes_on_the_results": {"notes": ["With a gap as narrow as this crystal's, r²SCAN can put the wrong valley lowest, as it does in Ge.", "The formation energy is relative to ω-Ti (lower in r²SCAN than its usual form), ferromagnetic fcc Ni, α-Ga and rhombohedral Sb.", "The relaxed crystal is itself among the listed phases, one from OQMD.", "No moments survive from a start with parallel spins.", "The band gap is direct, at Γ."]}, "run_times": {"relaxation_and_ground_state": ["The learned potential PET-OMat, first guess at the structure, which DFT may not use (12 atoms): 6 s on 4 vCPUs (AMD EPYC).", "r²SCAN single point, 4 runs (12 atoms): from 9 s (75 k-points) to 19 s (75 k-points, spin-polarised) on 4 vCPUs (AMD EPYC), summing to 63 s.", "r²SCAN relaxation (12 atoms, 5×5×5 k-mesh, 4 steps): 18 s on 4 vCPUs (AMD EPYC).", "r²SCAN single point with band energies, 2 runs (12 atoms, 147 k-points): 14 s (bands at 7 k-points) and 31 s (bands at 70 k-points) on 4 vCPUs (AMD EPYC).", "r²SCAN+SOC single point with band energies (12 atoms, 75 k-points, bands at 9 k-points): 20 s on 16 vCPUs (AMD EPYC).", "Together these used 14 vCPU-minutes."]}}